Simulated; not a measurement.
{"fragment": "SiCl4", "formula": "SiCl4", "covered_by": "Rh*, 32 in the cell, or 20.2 a nm²", "face": "MnP-type RhSi(011)", "about": "Part of a network of reactions for the thermal atomic layer deposition of RhSi on itself. The slab was cut from the crystal at rev-vdW-DF2's lattice (a = 5.570, b = 3.107, c = 6.393 Å), and is 7.0 Å thick, with its lowest 50% of atoms held and Si outermost. In rev-vdW-DF2 it had the lowest surface energy of 38 endings of 9 low-index faces that aren't polar, each in its smallest cell, at chemical potentials midway between those of the film's equilibria with its two neighbouring solids. In rev-vdW-DF2's tests of this slab with Cl, CO and an adatom, a finer k-mesh than the energies' moved an energy of adsorption by up to 0.02 eV (1.2%), and more held layers by 0.05 eV (3.8%), where the percentages are of those energies' mean size. The film is taken to be this form of the crystal, though it may grow in another, or be amorphous.", "method": "Plane-wave PAW DFT in our DFT code. rev-vdW-DF2 made the structures and vibrations, from starts that learned potentials proposed, and r²SCAN+rVV10, optB88-vdW and RPBE are single points on those structures. optB88-vdW is close kin to rev-vdW-DF2, so their agreement shows little. RPBE has no dispersion, so it binds large fragments too weakly, to the slab and to each other. A star marks what is adsorbed. Energies are electronic, with no zero-point energy unless they say so. PET-MAD ran with D3 dispersion. The slab is Rh48Si48, with its lowest 48 atoms held, in a cell of 1.58 nm² by 27.5 Å, with a dipole correction. Its k-mesh is 2×2 shifted for structures and 2×2 shifted for energies, which are extrapolated from a Gaussian smearing of 0.2 eV. Each energy had a search for lower electronic states. rev-vdW-DF2's also tested for a magnet, and the other methods have spin only where it found one. In a bond or a structure the slab's atoms are marked (s) and the layer's (l), and z is from the slab's highest atom under the layer alone. Atoms count as bonded within 1.22 times the sum of their covalent radii plus 0.1 Å, and hollows of different stacking aren't told apart. Wavenumbers are with the slab held still, so by the reduced mass the stretch of a bond to one of its atoms is too low, by up to about half where that atom is much the lighter. The layer is held still too, so the stretch of a heavy atom's bond to one of its light atoms can be several times too low. The layer serves as the surface. Its atoms stay near their places in the lowest arrangement found in which all touch the slab, and none of the slab's moves by over about 1.8 Å. Each energy is taken against that layer alone. Whatever the equation names is added to the whole layer. Whether such a layer would form, or last at a process's temperature, isn't tested here.", "the_layer_alone_in_rev-vdW-DF2": {"copies_by_their_bonds": {"Rh to 4 Rh and 2 Si": 8, "Rh to 1 Rh and 2 Si": 8, "Rh to 1 Si": 8, "Rh to 1 Rh and 1 Si": 8}, "contacts_of_bonding_length_between_copies": {"Rh–Rh": 96}, "it_rebuilds_the_face": "It moves atoms of the slab by up to about 0.8 Å."}, "known_errors": ["Against 9 binding energies of H, O and small molecules on Ru, Rh and Ir, derived from measurements, the mean absolute error was 0.33 eV (29% of the mean size) in rev-vdW-DF2, 0.49 (43%) in r²SCAN+rVV10, 0.33 (29%) in optB88-vdW and 0.29 (25%) in RPBE. In rev-vdW-DF2, all of them were too strong. RPBE's error is mostly that of NH₃ and two alkanes, which it binds too weakly or not at all. In rev-vdW-DF2, 7 differences between them of over 0.2 eV (0.61 on average) were 25% off, and 100% had the right sign. So rev-vdW-DF2 missed our pass mark (0.2 eV and 25%, with differences under 50% off and 85% right in sign). Trends between faces are barely tested. No measured case had a halogen, a precursor or a large ligand, or was on Mo or a compound.", "That check is of clean faces. Among spectators only two values were checked, water's binding among O on Ru and CO's barrier to burning among O on Rh (with 0.44 of a layer, against the measured 0.5), and the mean absolute error was 0.18 eV (20% of the mean size) in rev-vdW-DF2, 0.33 (37%) in r²SCAN+rVV10, 0.18 (21%) in optB88-vdW and 0.27 (30%) in RPBE. These are too few for a pass.", "A lower arrangement may exist. A fragment that is no step's reactant has seldom had such a start.", "Of 161 random states and tops on covered faces, a search twice as long from another seed found one lower by over 0.1 eV for 29 (18%), by 1.12 eV at most, and only a higher one for 25. It found one for 1 of the 2 that had none.", "In 14 random cases with no spin in the narrower cells, VASP's r²SCAN+rVV10 gave the saddles' heights over their two ends within 0.008 eV of this program's on average (1.0% of their mean size), and 0.04 eV at worst."], "search": "The learned potential PET-MAD relaxed 112 starts, and then 96 changes to the lowest. The starts brought the free molecule down onto the layer, so a lower form may lie behind a barrier. Another learned potential relaxed the lowest again, with more starts. DFT relaxed 5 of the proposed structures.", "reaction": "SiCl4(g) → SiCl4*", "its_energy_eV": {"covered": {"rev-vdW-DF2": -0.82, "r²SCAN+rVV10": -1.08, "optB88-vdW": -0.89, "RPBE": 0.27, "range": "1.35 eV, 176% of their mean size (0.26 eV without RPBE)", "signs": "differ, but only by RPBE's"}, "clean": {"rev-vdW-DF2": -0.43, "r²SCAN+rVV10": -0.51, "optB88-vdW": -0.56, "RPBE": 0.28}}, "rise_from_the_clean_face_eV": {"rev-vdW-DF2": -0.39, "r²SCAN+rVV10": -0.58, "optB88-vdW": -0.33, "RPBE": 0.0, "range": "0.58 eV, 178% of their mean size (0.25 eV without RPBE)", "signs": "too near zero to tell"}, "in_rev-vdW-DF2": {"bonded": "Cl to 1 Rh (×2)", "bonded_on_the_clean_face": "no bond to the slab", "bonds_to_the_slab_Å": {"Cl1–Rh(l)": [2.45], "Cl5–Rh(l)": [2.47]}, "own_bonds_Å": {"Cl1–Si2": 2.08, "Si2–Cl3": 2.02, "Si2–Cl4": 2.03, "Si2–Cl5": 2.08}, "bader_charge_e": 0.02, "bader_charges_e": {"Cl1": -0.68, "Si2": 2.8, "Cl3": -0.72, "Cl4": -0.7, "Cl5": -0.68}, "work_function_eV": {"the_layer_alone": 5.11, "with_it": 4.57}, "wavenumbers_cm-1": "20 27 34 46 77 89 138 163 191 203 208 356 508 553 596", "structure_Å": "Cl1 0.00 0.00 4.79; Si2 1.75 0.90 5.47; Cl3 3.38 -0.15 4.90; Cl4 1.61 1.02 7.49; Cl5 1.84 2.84 4.73; Rh(l) -0.55 0.42 2.44; Rh(l) 2.70 2.57 2.44"}, "notes": ["SiCl4* is bound differently on the clean face (no bond to the slab), so the two faces' values are of unlike states."], "run_times": ["a search for a fragment's layers with the learned potential PET-MAD (132 atoms): 3,037 s on 16 vCPUs (AMD EPYC).", "anneals by molecular dynamics, and relaxations with a learned potential, and not DFT (128 atoms): 124 s on one shared H100.", "relaxations with a learned potential, and not DFT, 2 runs (128 to 133 atoms): 2 to 20 s each on one shared H100.", "rev-vdW-DF2 relaxation of a slab in our DFT code, 9 runs (128 to 133 atoms): 249 to 654 s each on 16 vCPUs (AMD EPYC, Intel Xeon).", "rev-vdW-DF2 single point on a slab in our DFT code, with a search for lower electronic states, 5 runs (128 to 133 atoms): 83 to 720 s each on 16 vCPUs (AMD EPYC, Intel Xeon).", "a search for a fragment's poses with the learned potential PET-MAD (133 atoms): 1,013 s on 16 vCPUs (AMD EPYC).", "r²SCAN+rVV10 single point on a slab in our DFT code, with a search for lower electronic states, 2 runs (128 to 133 atoms): 228 to 424 s each on 16 vCPUs (AMD EPYC, Intel Xeon).", "optB88-vdW single point on a slab in our DFT code, with a search for lower electronic states, 2 runs (128 to 133 atoms): 60 to 96 s each on 16 vCPUs (AMD EPYC).", "RPBE single point on a slab in our DFT code, with a search for lower electronic states, 2 runs (128 to 133 atoms): 41 to 65 s each on 16 vCPUs (AMD EPYC, Intel Xeon).", "rev-vdW-DF2 force constants of an adsorbate by finite differences in our DFT code (133 atoms): 1,076 s on 16 vCPUs (AMD EPYC)."]}